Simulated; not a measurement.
{"formula": "Li3NiCo2O6", "space_group": "C2/m", "property": "magnetic ground state among collinear orders", "method": {"name": "r²SCAN+U (U = 2.4 eV on Ni and 2.3 eV on Co)", "program": "dft", "known_error": "On oxides and halides with a U in our tests, it told rightly whether a magnet has a net moment or is an antiferromagnet in 158 of 184, missed measured ordered moments by 0.3 μB on average, and gave an order to 10 of 11 that really have none. Its competing phases and elements may have used any of our builds. Put on one zero, their energies agreed within 0.13 meV per atom in nine of ten, but about one magnetic run in fifty ended in another state."}, "notes": ["The moments are spins alone, and a site's is that within a sphere whose radius is about 0.4 of its atom's shortest bond.", "A label such as O1 counts that element's sites, in the structure's order.", "In our tests on oxides, the gap in r²SCAN with a U missed measured ones by 0.5 eV on average, and was about as often too wide as too narrow."], "caution": "Some of these results are doubtful; see the notes after them.", "structure": {"cell": {"a": 12.619, "b": 2.8, "c": 5.675, "beta": 103.72}, "sites": [["Li", "2c", 0, 0, 0.5], ["Li", "4i", 0.328, 0, 0.159], ["Ni", "2a", 0, 0, 0], ["Co", "4i", 0.3308, 0, 0.6679], ["O", "4i", 0.1672, 0, 0.1028], ["O", "4i", 0.1741, 0, 0.5658], ["O", "4i", 0.4877, 0, 0.7648]], "relaxed_in": "r²SCAN+U (U = 2.4 eV on Ni and 2.3 eV on Co)", "starting_structure": "a calculated one from the Materials Project"}, "values": {"magnetic_order": "ferromagnetic", "kind_of_order_is_decided_in_this_method": false, "net_moment_μB_per_formula_unit": 1.0, "magnetisation_T": 0.12, "site_moments_μB": {"Ni": 1.01, "O1": 0.09, "O3": -0.08}, "list_of_orders": [{"order": "spins opposed in none of the Ni–Ni pairs at 2.80 Å, all at 5.68 Å and all at 6.46 Å", "energy_meV_per_magnetic_atom": -0.5}, {"order": "spins opposed in none of the Ni–Ni pairs at 2.80 Å, half at 5.68 Å and all at 6.46 Å", "energy_meV_per_magnetic_atom": -0.4}, {"order": "spins opposed in none of the Ni–Ni pairs at 2.80 Å, none at 5.68 Å and all at 6.46 Å", "energy_meV_per_magnetic_atom": -0.4}, {"order": "parallel spins", "energy_meV_per_magnetic_atom": 0}, {"order": "spins opposed in all of the Ni–Ni pairs at 2.80 Å, all at 5.68 Å and half at 6.46 Å", "energy_meV_per_magnetic_atom": 4.1}]}, "ground_state": {"method": "r²SCAN+U", "program": "dft", "energy_above_hull_meV_per_atom": 12}, "notes_on_the_results": {"notes": ["By their coarse meshes of k-points, the list's energies can be several meV off.", "The crystal's relaxation began in space group C2/m with 24 atoms in the primitive cell, and ended within 0.03 Å of a smaller cell in that group.", "Another structure of this formula, one from the Materials Project in space group P-1, lies 7 meV per atom below the crystal.", "The magnetic order is undecided, since the lowest states are too close to rank with confidence. One of them has opposed spins and no net moment, and the values are for another.", "No state is clearly lower than this one, of those found from 16 collinear starts. The list's distances and energies, per Ni, are from rougher runs with fewer k-points, on the structure relaxed from parallel spins. With the two compared states relaxed and with the full k-points, the best other state lies 0.5 meV per Ni lower. That is so slight that parallel spins are shown by convention. The gap depends on the order: in r²SCAN+U and on the same k-points, another state, with opposed spins and no net moment, has a gap that is 0.30 eV wider. The list leaves out further states, from +0.5 up.", "The electrons with a U may settle in several states, and this is the lowest that a search found in this cell. A run that starts from free atoms' orbitals, with high parallel spins, ends instead in a metal with moments of 3.0 μB. That lies 183 meV per atom above the lowest state that a search of the orbitals finds, with both on a starting guess that a learned potential had relaxed and DFT hadn't."]}}